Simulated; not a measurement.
{"formula": "OsP4", "space_group": "P2_1/c", "property": "spin–orbit splittings at the band edges", "method": {"name": "r²SCAN with spin–orbit coupling", "program": "dft", "known_error": "In our tests on 11 semiconductors with no atom heavier than tellurium, r²SCAN's split-off energies were typically 5% under the measured ones (in Carrier and Wei, arXiv:cond-mat/0403409), while its gaps are usually too narrow, and its spin splittings have had only one test against measurement (Sakano et al., arXiv:1205.3005)."}, "notes": ["The bands, and so the gap, were made self-consistent with spin–orbit coupling, with no atom moved.", "The crystal has an inversion, which with time reversal keeps every level twofold, so no band's spins are split.", "Coordinates of k are in the reciprocal axes of the conventional cell."], "caution": "The crystal's structure or ground state is in some doubt; see the notes after the results.", "structure": {"cell": {"a": 4.708, "b": 4.694, "c": 7.122, "beta": 99.64}, "sites": [["Os", "2a", 0, 0, 0], ["P", "4e", 0.2162, 0.19, 0.7486], ["P", "4e", 0.378, 0.6516, 0.0891]], "relaxed_in": "r²SCAN", "starting_structure": "a calculated one from the Materials Project"}, "values": {"r²SCAN_gap_without_the_coupling_eV": 0.83, "r²SCAN_gap_with_the_coupling_eV": 0.82, "valence_top_at": "near k = (0.24, 0.29, −0.38)", "conduction_bottom_at": "Γ", "valence_spin_splitting_meV": 0, "valence_spin_splitting_coefficient_α_eV_Å": 0, "conduction_spin_splitting_meV": 0, "conduction_spin_splitting_coefficient_α_eV_Å": 0}, "measured": ["Measured: band gap 0.4 eV (r, CdP4 type, powder, 300 to 500 K, thermal gap, twice the resistivity activation energy, resistivity vs temperature)."], "ground_state": {"method": "r²SCAN", "program": "dft", "energy_above_hull_meV_per_atom": 17, "magnetic_order": "none"}, "notes_on_the_results": {"notes": ["Without the coupling, neither edge is a threefold level that lies clear of the other bands, so no split-off energy is given.", "The remaining notes are on the crystal's structure and ground state.", "The crystal lies 17 meV per atom above another structure of this formula, one from the Materials Project in space group P-1.", "At its size, the gap in r²SCAN is typically 20 to 40% too narrow, by our tests, and can be under half the real one."]}, "run_times": {"this_property": ["r²SCAN+SOC single point with band energies (10 atoms, 90 k-points, with a search for the band edges over many further k-points): 11 s on 16 vCPUs (AMD EPYC)."]}}